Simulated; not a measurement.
{"formula": "HoPdIn", "space_group": "P-62m", "property": "surface energy and work function", "of": {"face": "(1 0 -1 0)", "terminations": ["HoPdIn, with In at 1.73 Å beneath it as cut", "In, with Pd at 0.48 Å beneath it as cut"]}, "method": {"name": "r²SCAN on a slab", "program": "our DFT code", "known_error": "In our r²SCAN tests, work functions were 0.2 eV too low on average and up to 0.7 (37 faces of 16 crystals), and five elements' mean surface energies within 21% of measurement; compounds' are untested."}, "notes": ["The surface stress is rough: in our test on one face of a metal, it went from 0.8 to 1.9 N/m with the mesh and the thickness.", "The slab's two sides differ, so its energy and stress are their means, and any pair of numbers is in the order of the terminations.", "The slab is bare and stoichiometric. A learned potential (PET-OMat) chose its cut and starting positions, from which r²SCAN relaxed it, with its middle held. A reconstruction may have been missed, and no other thickness was tried.", "The remaining notes are on the crystal's structure and ground state.", "Ho is calculated as trivalent, with its 4f electrons held in the core, so their moment and levels are left out. Its PAW file is pslibrary's, regenerated with an added f projector that was set by agreement with VASP."], "caution": "The crystal's structure or ground state is in some doubt; see the notes after the results.", "structure": {"cell": {"a": 7.667, "c": 3.776}, "sites": [["Ho", "3f", 0.4072, 0, 0], ["Pd", "1a", 0, 0, 0], ["Pd", "2d", "1/3", "2/3", 0.5], ["In", "3g", 0.7393, 0, 0.5]], "relaxed_in": "r²SCAN", "starting_structure": "a calculated one from the Materials Project", "slab": {"atoms": 18, "thickness_A": 13.3, "surface_cell": {"a": 3.78, "b": 7.67, "gamma": 90.0}}}, "values": {"mean_surface_energy_J_per_m2": 1.34, "work_function_eV": [3.84, 4.25], "mean_tensile_surface_stress_averaged_over_directions_N_per_m": 1.1, "outer_atoms_move_out_from_slab_middle_A": [{"Ho": -0.23, "Pd": -0.14, "In": 0.21}, {"In": 0.09}]}, "ground_state": {"method": "r²SCAN", "program": "our DFT code", "energy_above_hull_meV_per_atom": 0, "magnetic_order_without_4f_moments": "none"}, "notes_on_the_results": {"notes": ["The cut breaks 13.8 Ho–In (3.33 Å), 10.4 Ho–Pd (2.99 to 3.12 Å) and 10.4 Pd–In (2.75 to 2.88 Å) bonds per nm², for the two new faces together.", "Another cut of this face gives 1.33 J/m².", "The remaining notes are on the crystal's structure and ground state.", "Learned potentials relaxed some other structures of this formula and put them higher, and DFT didn't calculate them, so one may still be lower."]}, "run_times": {"this_property": ["The learned potential PET-OMat, first guess at the structure, which DFT may not use (9 atoms): 8 s on 4 vCPUs (AMD EPYC).", "The learned potential PET-OMat, screening and relaxations of candidate slabs, 3 runs (at most 112 atoms): from 66 s (1 face) to 4.9 min (10 faces) on 16 vCPUs, summing to 7.3 min.", "Our DFT code, r²SCAN relaxation in a fixed cell, 5 runs (cell with vacuum): from 28 s (18 atoms, 50 k-points, 4 steps) to 92 s (36 atoms, 25 k-points, 5 steps) on 16 vCPUs (AMD EPYC), summing to 4.7 min.", "Our DFT code, r²SCAN single point, 6 runs: from 41 s (18 atoms, 120 k-points, cell with vacuum) to 80 s (36 atoms, 49 k-points, cell with vacuum) on 16 vCPUs (AMD EPYC), summing to 6.4 min.", "Our DFT code, r²SCAN single point, 3 runs (9 atoms): from 1.8 min (1,200 k-points) to 2.2 min (1,275 k-points) on 4 vCPUs (AMD EPYC), summing to 6.1 min.", "Together these used 5.3 vCPU-hours.", "These runs were for 5 cuts of its faces together."]}}